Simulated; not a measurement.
{"film": "amorphous InGaZnO₄ of low density (5.53 g/cm³)", "defect": "an oxygen vacancy", "method": "Plane-wave PAW DFT in VASP 6.6.1, with the potentials In_d, Ga_d_GW, Zn, O and H, at 450 eV, in a periodic amorphous cell of about 72 metal atoms, made self-consistent at the one k-point (¼, ¼, ¼). Each run begins with a rough one in PBEsol, which in a charged cell gives a BRMIX warning, as it starts from neutral atoms. Every run is a single point at a structure that r²SCAN relaxed in our DFT code, in a cell that a learned potential had quenched. A defect's structure is a minimum from a search about one site. It needn't be the lowest there, nor its charge the stable one. The cell has one defect for about 100 O, and a uniform background cancels any charge. Its O are matched to the perfect film's by the least movement, which also names any vacant site, and a distance from the defect is from the nearest of that site and its H. r²SCAN and LAK are meta-GGAs, and HSE06 is a screened hybrid. A quadrupole coupling, as NMR sees it, is C_Q = eQV_zz/h, where V_zz is the largest principal value in size of the electric field gradient at the nucleus, with the atoms at rest and no spin. η is that tensor's asymmetry, from 0 to 1, and near 1 the sign of C_Q means little. Q is 2.85783 for ²H, −25.58 for ¹⁷O, 772 for ¹¹⁵In, 107 for ⁷¹Ga and 122 for ⁶⁷Zn, in mb (Pyykkö, Mol. Phys. 116, 1328, 2018), the last good to 8%. The cores are frozen, so their polarisation is left out. The atoms described are any H, any hydroxyl's O, the nearest metal to any H on metal and, where electrons are trapped, the nearby metal or pair of metals whose spheres gain most s electrons in r²SCAN. Beside an H, those must also match the metals that hold the electrons in our DFT code. If that leaves no O or no metal, the most changed one is added, which is that within 4 Å whose 1s level the defect moves most, up or down. In, Ga and Zn count as bonded to O within 2.65, 2.35 and 2.5 Å, and to H within 2.45, 2.2 and 2.25, and H to O within 1.3.", "film's_making": "The film is modelled by 8 cubic, periodic and stoichiometric cells of 168 atoms, with no surface and no hydrogen of their own. A learned potential cooled each from a melt, at 10 K/ps from 1,900 to 700 K, in a swollen box that it then released, which left it less dense, with wider voids. r²SCAN relaxed the cells to zero pressure, though a cube keeps a shear stress of about 1 GPa, and aged them: it put a vacancy (neutral, and +2) or a proton at each O, or a hydride beside each metal atom, relaxed, undid that and relaxed again, and kept any form that was over 0.04 eV lower with no O–O or metal–metal bond. A wider search can still find lower ones. A sputtered or ALD film isn't made so, and its structure may differ.", "known_errors": "Against PySCF's r²SCAN with all electrons in 11 small molecules, the gradients at In, Ga and Zn were on average 10 to 12% too small with the usual potentials, and 2 to 4% with semicore ones, which free the next s and p shells. With either they were about 4% too small at O, and 3% too large at H. In four cells of amorphous InGaZnO₄, semicore potentials raised In's by 10%, Ga's by 9% and Zn's by 4%. No value here is corrected for that. In five defects' cells with the usual potentials, a cutoff of 600 eV or four k-points moved an element's in r²SCAN by under 1% on average. No larger cell was tried, and no second code has repeated a film.", "lab_check": "Against seven measured couplings of Zn, Ga and O in crystalline oxides and hydroxides, r²SCAN's median miss was 20%, which misses our bar of 15%, LAK's 20% and HSE06's 18%. r²SCAN's were 20 to 26% too small at three Ga, 43% at the one Zn, and up to 17% too large at three O. With semicore potentials, which we tried afterwards, its median miss was 18%. We found none at In or H, or in a film.", "series": "Quadrupole couplings: oxygen vacancies in amorphous InGaZnO₄ of low density (5.53 g/cm³)", "cell": {"name": "cell 3, site 93", "atoms_with_no_defect": "In24 Ga24 Zn24 O96", "side_Å": 13.13, "film's_density_g/cm³": 5.53}, "charge": "0", "metals_about_the_vacant_site_in_the_perfect_film": "In3", "atoms_within_4_Å_of_the_defect_or_described_below,_by_their_numbers_in_this_cell,_xyz_in_Å": "the vacant site: 0.00 0.00 0.00; In 8: -1.32 -1.03 -0.69; In 21: -0.89 1.74 1.19; In 7: 1.71 1.48 -0.41; O 138: -2.53 0.79 0.20; O 112: -0.08 2.68 -0.66; O 155: 1.24 2.00 1.62; O 154: 1.65 -2.24 -1.43; O 120: 2.12 0.81 -2.34; O 162: 3.28 -0.16 -0.06; O 135: -1.16 0.82 2.99; O 149: -0.58 -0.99 -3.12; Ga 42: 2.96 -2.02 -0.14; O 104: 2.17 -2.54 1.43; Zn 62: -0.49 -0.83 3.51; O 81: -1.37 -3.40 0.36; In 12: 1.60 -1.17 -3.24; Zn 58: -1.00 2.85 -2.35; In 20: 0.34 -3.54 1.53; O 128: -2.40 1.43 -2.68; O 74: -3.17 -1.84 -1.23", "about_this_form": ["In r²SCAN this form's highest filled level lies 0.3 to 0.7 eV under the conduction edge. ", "The perfect film here is a lower form of the cell, to which the search for this defect led."], "nuclei": [{"nucleus": "¹⁷O of atom 155", "is": "the most changed O within 4 Å", "neighbours_(and_how_many_O_each_metal_has)": "Ga at 1.87 Å (4 O), In at 2.15 Å (5 O), In at 2.19 Å (5 O)", "from_the_defect_Å": 2.86, "in_the_perfect_film": "Ga at 1.83 Å (4 O), In at 2.19 Å (6 O), In at 2.21 Å (6 O)", "moved_from_there_Å": 0.07, "in_the_perfect_film_in_r²SCAN": {"C_Q_MHz": -3.67, "η": 0.72}, "C_Q_MHz": {"r²SCAN": -4.07, "LAK": -3.88, "HSE06": -4.17}, "η": {"r²SCAN": 0.9, "LAK": 0.86, "HSE06": 0.9}}, {"nucleus": "¹¹⁵In of atom 8", "is": "a metal with a share of the trapped electrons", "neighbours": "O at 2.10, 2.36, 2.55 and 2.60 Å; nearest metal In at 3.32 Å", "from_the_defect_Å": 1.81, "in_the_perfect_film": "O at 2.04, 2.05, 2.18, 2.30 and 2.34 Å; nearest metal Ga at 3.10 Å", "moved_from_there_Å": 0.71, "s_electrons_gained_in_r²SCAN": 0.22, "in_the_perfect_film_in_r²SCAN": {"C_Q_MHz": -374, "η": 0.62}, "C_Q_MHz": {"r²SCAN": -432, "LAK": -437, "HSE06": -459}, "η": {"r²SCAN": 0.4, "LAK": 0.39, "HSE06": 0.38}}], "other_atoms_within_4_Å": {"columns": "the atom (and its neighbours), its distance from the defect in Å, C_Q in MHz in the perfect film in r²SCAN, the same here in r²SCAN, LAK and HSE06, and η here in r²SCAN", "rows": ["In 21 (5 O, was 6 O) 2.29 78 169 165 175 0.52", "In 7 (5 O, was 6 O) 2.30 196 -239 -235 -255 0.45", "O 138 (In3Zn) 2.66 1.19 1.96 1.86 2.06 0.52", "O 112 (In3Zn) 2.76 2.98 3.23 3.05 3.36 0.45", "O 154 (InGa2) 3.13 4.75 4.33 4.06 4.57 0.55", "O 120 (In2Zn2) 3.26 -0.95 -1.89 -1.65 -2.07 0.09", "O 162 (InGaZn2) 3.28 2.27 2.06 1.89 2.19 0.90", "O 135 (In2Zn) 3.31 5.64 5.76 5.28 6.01 0.22", "O 149 (In3Ga) 3.33 -2.64 -3.15 -3.07 -3.26 0.34", "Ga 42 (4 O) 3.59 -10.9 -11.9 -11.9 -12.3 0.45", "O 104 (InGaZn) 3.64 -4.25 -4.27 -4.02 -4.49 0.75", "Zn 62 (4 O) 3.64 -35.3 -33.3 -33.3 -35.1 0.98", "O 81 (In4, was In3) 3.69 4.55 3.82 3.57 4.04 0.78", "In 12 (6 O) 3.80 -201 -190 -189 -201 0.54", "Zn 58 (4 O) 3.83 26.9 27.6 28.2 28.1 0.38", "In 20 (5 O) 3.87 -223 -174 -172 -184 0.67", "O 128 (Ga2Zn2, was InGa2Zn2) 3.87 1.83 3.24 3.06 3.38 0.77", "O 74 (In2Zn) 3.87 4.13 3.69 3.39 3.87 0.77"]}, "run_times": ["r²SCAN ground state, with core levels and field gradients, in VASP, 2 runs (167 to 168 atoms): 567 to 728 s each on 16 vCPUs (Intel Xeon).", "LAK ground state, with core levels and field gradients, in VASP (167 atoms): 881 s on 16 vCPUs (AMD EPYC).", "HSE06 ground state, with core levels and field gradients, in VASP (167 atoms): 4,435 s on 16 vCPUs (Intel Xeon)."]}